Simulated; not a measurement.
{"formula": "MgTiO3", "space_group": "R-3", "property": "the optical frequencies, with the atoms that move in each", "method": {"name": "lattice dynamics at Γ, starting from the crystal as relaxed in optB88-vdW", "program": "VASP 6.6.1", "run_in": "optB88-vdW", "as_run": ["VASP calculated the vibrations at Γ from displacements in optB88-vdW, for the relaxed crystal."], "in_general": "The harmonic frequencies at the zone centre of the primitive cell are calculated in the ground state's own method and magnetic order, for a metal or an insulator. They leave out the longitudinal shift, anharmonicity and the rest of the zone, so they can't show that a crystal is stable. Against 15 or more crystals' measurements, r²SCAN's and HSE06's highest frequency was typically 2 or 3% off, more if soft. Our DFT code gives the force constants, or VASP the forces on displaced atoms, from which our own scripts take them. The scripts impose the crystal's symmetry and the acoustic sum rule, and find the modes."}, "notes": ["VASP calculated the vibrations at Γ from displacements in optB88-vdW, for the relaxed crystal."], "values": {"lowest_optical_vibration_at_Γ_in_cm⁻¹": 222, "highest_vibration_at_Γ_without_the_longitudinal_shift_in_cm⁻¹": 697}, "structure": {"cell": {"a": 5.077, "c": 13.947}, "sites": [["Mg", "6c", 0, 0, 0.1452], ["Ti", "6c", 0, 0, 0.3563], ["O", "18f", 0.0173, 0.371, 0.9199]], "relaxed_in": "optB88-vdW", "starting_structure": "a measured one from the Crystallography Open Database"}, "notes_on_the_results": {"notes": ["Optical vibrations at Γ in cm⁻¹, each with the element that has the largest share of its kinetic energy: 222 (76% Ti), 258 (×2, 46% O), 277 (×2, 85% O), 297 (73% Mg), 299 (57% O), 314 (×2, 50% Ti), 318 (×2, 55% Mg), 342 (×2, 63% Mg), 388 (96% O), 401 (46% O), 433 (×2, 93% O), 474 (×2, 63% O), 479 (98% O), 490 (65% O), 540 (×2, 85% O), 635 (×2, 84% O), 691 (93% O), 697 (98% O). In a polar crystal these are the transverse frequencies.", "Each element's frequency in cm⁻¹, if one of its atoms moved in every primitive cell, all in step, with the other atoms held, as a root mean square over sites and directions: Mg 315, Ti 346 and O 459. The root mean square of all the frequencies at Γ, with the three acoustic ones as zero, is 413 cm⁻¹."]}, "run_times": {"this_calculation": ["VASP, optB88-vdW forces in one displaced cell for Γ phonons, 10 runs (10 atoms, 98 k-points): 98 s to 2.4 min each on 16 vCPUs, summing to 20 min."]}}